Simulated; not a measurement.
{"formula": "BaBi2S4", "space_group": "Cmcm", "property": "refractive index and optical absorption", "method": {"name": "r²SCAN with spin–orbit coupling, by independent particles, with the shift that would give HSE06's gap without the coupling, and without excitons, local fields or phonons", "program": "dft", "known_error": "In our tests it missed 15 measured gaps of compounds of Tl, Pb or Bi by 0.4 eV on average, mostly too low, and eight refractive indices were 4% too high."}, "notes": ["Each transition is smeared by 0.1 eV, which limits how well an onset is placed.", "The remaining notes are on the crystal's structure and ground state.", "The ground state's two gaps alone don't show whether spin–orbit coupling has inverted the bands.", "Without spin–orbit coupling, the gap in r²SCAN+rVV10 of a compound of Pb, Bi or Po can be far wider than the real one, as it is in PbTe and Bi₂Te₃.", "With spin–orbit coupling a gap in r²SCAN+rVV10 is usually too narrow, unless the bands are inverted, so it needn't be nearer the real one than the gap without."], "caution": "The crystal's structure or ground state is in some doubt; see the notes after the results.", "values": {"refractive_index_at_long_wavelengths": 3.4, "electronic_permittivity": 11.6, "refractive_index_at_589_nm": 4.05, "refractive_index_at_589_nm_by_polarisation": {"along a": 4.21, "along b": 4.01, "along c": 3.92}, "birefringence_at_long_wavelengths": 0.279, "birefringence_at_589_nm": 0.293, "abbe_number": null, "onset_of_direct_absorption_at_1_per_μm_eV": 0.94, "onset_above_band_gap_eV": 0.16, "onset_of_direct_absorption_at_10_per_μm_eV": 1.86, "direct_absorption_at_589_nm_per_μm": 20, "efficiency_of_an_ideal_solar_cell_0.5_μm_thick_by_direct_absorption_percent": 22.7}, "structure": {"cell": {"a": 4.101, "b": 13.447, "c": 13.808}, "sites": [["Ba", "4c", 0, 0.112, 0.25], ["Bi", "8f", 0, 0.3659, 0.0696], ["S", "4a", 0, 0, 0], ["S", "4c", 0, 0.4428, 0.25], ["S", "8f", 0, 0.2674, 0.6142]], "relaxed_in": "r²SCAN+rVV10", "starting_structure": "a calculated one from the Alexandria database"}, "ground_state": {"method": "r²SCAN+rVV10", "program": "dft", "energy_above_hull_meV_per_atom": 32, "magnetic_order": "none"}, "notes_on_the_results": {"notes": ["Every transition is moved up by 0.26 eV, which without the coupling would make the least direct gap 1.46 eV, as in HSE06. The coupling narrows r²SCAN's least direct gap by 0.68 eV, to 0.52 eV, which the shift makes 0.78 eV. It narrows r²SCAN's band gap by 0.68 eV, and the same change turns the 1.46 eV in HSE06 into 0.78 eV.", "The polarisations' onsets lie close together: their spread, from where one reaches 1 per μm to where all do, is 0.02 eV.", "Up to 8 eV, the mean ε₂, smoothed by 0.1 eV, has a peak of 15 at 3.5 eV.", "Light of 589 nm lies above the direct gap, so the index there is the real part of a complex one, which we haven't tested and which can change fast with the wavelength. The mean index doesn't rise from 656 nm to 486, where it is 4.08 and 3.98, so it has no Abbe number.", "Sunlight (AM1.5G) offers 55.7 mA/cm² above the band gap of 0.78 eV, of which a film 500 nm thick on a mirror, with no reflection at its front, absorbs 49.7. With only the radiative loss of a perfect absorber with that gap, a film's efficiency would be 22.7%.", "Without the coupling, by the same functional and shift, absorption would reach 1 per μm at 1.69 eV, which is 0.23 eV above its band gap of 1.46 eV; the spread between polarisations would be 0.34 eV; at 589 nm the absorption would be 3.8 per μm and the index 3.76; a film's efficiency would be 25.8%.", "The remaining notes are on the crystal's structure and ground state.", "The crystal lies 32 meV per atom above another structure of this formula, one from the Materials Project in space group P-6."]}, "run_times": {"this_property": ["r²SCAN single point, 2 runs (14 atoms): 9 s (24 k-points) and 13 s (96 k-points) on 4 vCPUs (AMD EPYC).", "r²SCAN single point with band energies (14 atoms, 24 k-points, bands at 60 k-points): 9 s on 16 vCPUs (AMD EPYC).", "r²SCAN single point with band energies (14 atoms, 24 k-points, bands at 19 k-points): 13 s on 4 vCPUs (AMD EPYC).", "HSE06 single point with band energies (14 atoms, 40 k-points, bands at 5 k-points): 22 s on 16 vCPUs (AMD EPYC).", "r²SCAN+SOC single point with band energies (14 atoms, 24 k-points, with a search for the band edges over many further k-points): 16 s on 16 vCPUs (AMD EPYC).", "r²SCAN+SOC single point with independent-particle optics (14 atoms, 192 k-points, 1,536-point k-mesh for the optics, 286 bands): 12 min on 16 vCPUs (AMD EPYC).", "r²SCAN single point with independent-particle optics (14 atoms, 192 k-points, 1,536-point k-mesh for the optics, 143 bands): 66 s on 16 vCPUs (AMD EPYC).", "r²SCAN single point with independent-particle optics (14 atoms, 48 k-points, 24-point k-mesh for the optics, 143 bands, k·p interpolation between the k-points): 63 s on 4 vCPUs (AMD EPYC).", "Together these used 3.8 vCPU-hours."]}}